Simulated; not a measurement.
{"formula": "Ba3PtBi3", "space_group": "C2/m", "property": "Bader charges", "method": {"name": "r²SCAN+rVV10, with Bader's analysis of the density", "program": "our DFT code", "known_error": "In our tests on over 100 crystals, our DFT code's and VASP's mean charges of an element differed by 0.01 e in the median, and by about 0.3 e at most, in perchlorates, where our DFT code's match a calculation with all the electrons."}, "notes": ["Sites are numbered by element in the order of the structure's list, and are given only where an element's atoms differ by 0.05 e or more.", "A Bader charge is not an oxidation state: in a salt it's usually smaller, and in an alloy it also counts how the atoms share the space.", "Our own script averages the atoms' charges, and gives any maximum of the density on a bond between two like atoms of a non-metal or metalloid to those atoms.", "Electrons between the atoms, as in an electride, count as an atom's unless the density has a maximum there.", "The values leave out spin–orbit coupling."], "values": {"mean_charges_e": {"Ba": 1.23, "Pt": -1.14, "Bi": -0.85}, "charges_of_unlike_sites_e": {"Bi1": -0.15, "Bi2": -1.21, "Bi3": -1.19}, "mean_basin_volumes_Å3": {"Ba": 30.0, "Pt": 30.0, "Bi": 43.8}}, "structure": {"cell": {"a": 12.694, "b": 4.771, "c": 17.446, "beta": 107.89}, "sites": [["Ba", "4i", 0.0318, 0, 0.2411], ["Ba", "4i", 0.1801, 0, 0.0864], ["Ba", "4i", 0.3881, 0, 0.3968], ["Pt", "4i", 0.3193, 0, 0.6038], ["Bi", "4i", 0.1345, 0, 0.4585], ["Bi", "4i", 0.2468, 0, 0.7417], ["Bi", "4i", 0.4469, 0, 0.0666]], "relaxed_in": "r²SCAN+rVV10", "starting_structure": "a calculated one from the Alexandria database"}, "ground_state": {"method": "r²SCAN+rVV10", "program": "our DFT code", "energy_above_hull_meV_per_atom": 58, "magnetic_order": "none"}, "notes_on_the_results": {"notes": ["The remaining notes are on the crystal's structure and ground state.", "Spin–orbit coupling takes the ground state's density of states at the Fermi level from 0.38 to 0.48 per eV per atom."]}, "run_times": {"this_property": ["Our DFT code, r²SCAN+rVV10 single point with Bader charges (14 atoms, 216 k-points): 37 s on 16 vCPUs (Intel Xeon)."]}}